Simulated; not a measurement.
{"formula": "Ti6ON2", "space_group": "P-31m", "property": "surface energy and work function", "of": {"face": "(2 -1 -1 1)", "termination": "3 Ti, with ON2 at 0.18 Å beneath it as cut"}, "method": {"name": "r²SCAN on a slab", "program": "dft", "known_error": "In our r²SCAN tests, work functions were 0.2 eV too low on average and up to 0.7 (37 faces of 16 crystals), and five elements' mean surface energies within 21% of measurement; compounds' are untested."}, "notes": ["The surface stress is rough: in our test on one face of a metal, it went from 0.8 to 1.9 N/m with the mesh and the thickness.", "The cut breaks 43.3 Ti–Ti (2.89 to 3.02 Å), 8.2 Ti–N (2.09 Å) and 4.1 Ti–O (2.12 Å) bonds per nm², for the two new faces together.", "The slab is bare and stoichiometric. A learned potential (PET-OMat) chose its cut and starting positions, from which r²SCAN relaxed it. A reconstruction may have been missed, and no other thickness was tried."], "values": {"surface_energy_J_per_m2": 1.88, "work_function_eV": 3.99, "tensile_surface_stress_averaged_over_directions_N_per_m": 2.0, "outer_atoms_move_out_from_slab_middle_A": {"Ti": -0.12}}, "structure": {"cell": {"a": 5.171, "c": 4.762}, "sites": [["Ti", "6k", 0.3373, 0, 0.2528], ["O", "1a", 0, 0, 0], ["N", "2c", "1/3", "2/3", 0]], "relaxed_in": "r²SCAN", "starting_structure": "a calculated one from the Alexandria database", "slab": {"atoms": 45, "thickness_A": 11.4, "surface_cell": {"a": 7.03, "b": 7.03, "gamma": 79.1}}}, "ground_state": {"method": "r²SCAN", "program": "dft", "energy_above_hull_meV_per_atom": 15, "magnetic_order": "none"}, "run_times": {"this_property": ["The learned potential PET-OMat, first guess at the structure, which DFT may not use (9 atoms): 12 s on 4 vCPUs (AMD EPYC).", "The learned potential PET-OMat, screening and relaxations of candidate slabs, 3 runs (at most 112 atoms): from 32 s (1 face) to 2.2 min (13 faces) on 16 vCPUs, summing to 3.7 min.", "r²SCAN relaxation in a fixed cell (45 atoms, 36 k-points, cell with vacuum, 5 steps): 31 s on 16 vCPUs (AMD EPYC).", "r²SCAN single point (45 atoms, 64 k-points, cell with vacuum): 29 s on 16 vCPUs (AMD EPYC).", "r²SCAN single point, 2 runs (9 atoms): 22 s (1,694 k-points) and 65 s (1,856 k-points) on 4 vCPUs (Intel Xeon 6975P-C).", "r²SCAN single point (18 atoms, 960 k-points): 5 s on one H100 GPU.", "r²SCAN relaxation in a fixed cell, 3 runs (cell with vacuum): from 12 s (27 atoms, 49 k-points, 4 steps) to 92 s (54 atoms, 36 k-points, 6 steps) on 16 vCPUs (AMD EPYC), summing to 2.6 min.", "r²SCAN single point, 4 runs: from 11 s (27 atoms, 121 k-points, cell with vacuum) to 82 s (54 atoms, 64 k-points, cell with vacuum) on 16 vCPUs (AMD EPYC), summing to 3.1 min.", "Together these used 2.9 vCPU-hours and 5 s of an H100.", "These runs were for 4 cuts of its faces together."]}}